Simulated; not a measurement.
{"material": "amorphous Si₅₅B₄₅ oxynitride with 55% N", "family": "silicate glasses and oxynitrides", "design": {"base": "Si", "second": "B", "second_percent": 45, "third": null, "third_percent": 0, "fourth": null, "fourth_percent": 0, "nitrogen": 55}, "nominal_atomic_percent": {"B": 18.81, "N": 32.01, "O": 26.19, "Si": 22.99}, "method": "One cell of this glass, which learned potentials quenched from the melt and DFT then relaxed. One cell's values scatter about the glass's. Springs kept the hot anions from pairing. So fast a quench leaves more disorder than a real glass has, and the composition may really crystallise or unmix. VASP then calculated the cells in r²SCAN+rVV10 at one k-point, without spin. A cell counts as relaxed if no force is over 0.15 eV/Å. A learned potential proposes how the ions follow a strain or a field, and directions in which it slides are pinned. That can leave one cell's modulus a fifth too high. The moduli are Voigt's averages, an upper bound. Neighbours are counted within 1.32 times the cation's usual distance to its three nearest anions, and their means are over the cations. The mean bond length averages each kind of bond's median. The formation energy is from the elements' crystals and molecules, whose runs had their own cutoff and k-meshes, with no correction. The electrons' responses are plain r²SCAN's. The spectrum is of independent electrons on a finer mesh, with the empty bands raised by HSE06's shift. Tauc's line is fitted where α is 30,000 to 200,000 per cm, and no gap is given where it ends well below the cells' lowest transitions. The index is at 633 nm, from ε∞ in a finite field, with that spectrum's dispersion.", "check_against_measurements": {"summary": "Against measurements on dense films and bulk glasses of oxides and oxynitrides, this method's mean error, and its root-mean-square error in a change, were: density 1% low and 5% (45 cases); Young's modulus 18% low and 21% (29 cases); index 1% high and 3% (34 cases); dielectric constant κ 3% low and 37% (76 cases); Tauc gap 13% low and 23% (31 cases, and 1 with no value). Over amorphous materials of all sorts, they were 1% high and 2% for 50 bond lengths, and 1% high and 13% for 53 coordination numbers. No formation energy or thermal conductivity was compared.", "properties": {"density": {"bar": "met", "least_change_taken_as_resolved": "12%"}, "Young's modulus": {"bar": "missed, with an error in a change of 21% (23% among films), against a bar of 11% and 64% for predicting no change", "least_change_taken_as_resolved": "26%"}, "refractive index": {"bar": "missed, with an error in a change of 4.1% among films, against a bar of 3.5% and 19% for predicting no change", "least_change_taken_as_resolved": "7%"}, "dielectric constant κ": {"bar": "missed, with an error in a change of 37% (45% among films), against a bar of 15% and 90% for predicting no change", "least_change_taken_as_resolved": "57%"}, "Tauc gap": {"bar": "missed, with an error in a change of 23%, against a bar of 9% and 39% for predicting no change", "least_change_taken_as_resolved": "26%"}, "mean bond length": {"bar": "missed, with an error in a change of 2.7% among films, against a bar of 2% and 22% for predicting no change", "least_change_taken_as_resolved": "4%"}, "mean coordination number": {"bar": "missed, with an error in a change of 13% (15% among films), against a bar of 10% and 69% for predicting no change", "least_change_taken_as_resolved": "17%"}}}, "caution": "Some of these results are doubtful; see the notes after them.", "atoms_in_the_cell": {"B": 19, "N": 33, "O": 27, "Si": 24}, "density_g_per_cm3": 2.508, "youngs_modulus_gpa": 148.163, "mean_coordination": 3.535, "mean_bond_length_angstrom": 1.597, "formation_energy_ev_per_atom": -1.725, "static_dielectric_constant": 5.833, "refractive_index": 1.762, "tauc_gap_ev": 5.107, "bulk_modulus_gpa": 106.608, "shear_modulus_gpa": 58.407, "electronic_dielectric_constant": 3.039, "hse06_gap_between_levels_at_gamma_ev": 4.408, "failures": [], "structure_from_the_learned_potential": {"cubic_cell_side_angstrom": 10.555, "positions_angstrom": {"B": [[9.393, 4.155, 9.084], [4.006, 6.913, 4.845], [6.316, 7.369, 4.807], [2.749, 1.682, 8.434], [9.301, 8.207, 7.818], [7.282, 8.591, 10.531], [3.277, 1.787, 3.91], [7.152, 5.343, 3.23], [1.8, 6.822, 9.875], [9.389, 4.682, 2.822], [5.534, 8.724, 8.954], [7.456, 0.641, 10.28], [8.19, 4.66, 0.733], [7.261, 1.177, 4.383], [6.07, 9.279, 6.581], [2.939, 5.429, 8.085], [5.357, 0.966, 3.028], [2.633, 7.897, 2.87], [0.999, 1.004, 3.817]], "N": [[0.279, 2.259, 3.424], [2.322, 8.971, 1.92], [2.474, 4.235, 7.377], [2.391, 8.064, 9.72], [1.881, 6.638, 2.774], [6.123, 8.875, 5.107], [1.637, 1.309, 7.529], [8.347, 0.512, 5.019], [0.569, 0.002, 4.636], [3.985, 1.202, 7.811], [0.037, 3.387, 8.751], [2.37, 0.983, 3.258], [3.723, 7.967, 3.887], [2.619, 2.613, 9.526], [6.452, 1.48, 9.585], [1.738, 4.147, 4.581], [6.537, 0.033, 7.123], [6.799, 0.894, 3.004], [5.265, 6.615, 5.464], [9.259, 10.519, 2.363], [6.215, 4.271, 3.479], [4.548, 2.166, 3.315], [0.538, 7.02, 0.337], [5.506, 8.378, 7.539], [7.289, 6.627, 3.985], [7.155, 9.972, 0.459], [4.659, 10.252, 2.914], [2.084, 5.525, 9.284], [8.183, 5.069, 2.165], [4.825, 3.203, 0.806], [8.867, 9.207, 7.184], [0.102, 4.601, 2.05], [9.116, 5.134, 10.236]], "O": [[3.994, 6.198, 7.826], [3.778, 4.809, 2.855], [7.344, 3.658, 0.399], [0.373, 9.921, 0.229], [8.756, 1.04, 10.392], [7.396, 8.626, 2.55], [9.729, 7.163, 8.501], [2.943, 2.054, 5.345], [5.026, 9.902, 9.321], [10.484, 2.922, 6.097], [8.459, 7.868, 0.141], [3.708, 10.17, 5.56], [5.79, 3.873, 8.77], [6.294, 7.969, 9.822], [9.745, 7.069, 2.557], [4.487, 3.892, 5.581], [6.469, 2.023, 5.126], [9.226, 1.219, 7.561], [9.47, 4.438, 4.178], [9.232, 8.65, 4.413], [8.364, 3.955, 8.236], [3.323, 0.806, 0.788], [6.673, 6.077, 7.809], [2.277, 3.218, 1.521], [6.928, 4.184, 6.196], [2.993, 6.06, 5.121], [0.223, 1.901, 0.869]], "Si": [[5.507, 0.61, 8.403], [6.928, 4.488, 7.765], [8.487, 7.726, 3.35], [7.589, 10.173, 2.105], [1.463, 8.712, 0.383], [9.594, 10.232, 4.127], [9.515, 6.801, 10.101], [5.99, 3.568, 5.053], [2.898, 3.78, 5.822], [2.991, 0.765, 6.468], [0.461, 6.288, 1.918], [9.942, 0.511, 0.883], [6.078, 3.05, 10.161], [5.343, 6.748, 7.167], [0.021, 2.101, 7.485], [3.127, 10.476, 2.144], [0.164, 3.445, 4.618], [4.607, 9.361, 4.372], [2.512, 5.36, 3.705], [4.901, 3.678, 2.51], [0.729, 2.986, 1.948], [8.269, 0.16, 6.73], [1.654, 3.907, 8.899], [3.275, 2.423, 0.516]]}}, "structure_relaxed_by_dft": {"cubic_cell_side_angstrom": 10.551, "positions_angstrom": {"B": [[9.385, 4.14, 9.085], [4.019, 6.891, 4.859], [6.33, 7.369, 4.819], [2.747, 1.676, 8.427], [9.301, 8.203, 7.799], [7.25, 8.569, 10.543], [3.273, 1.8, 3.894], [7.163, 5.336, 3.239], [1.831, 6.824, 9.872], [9.384, 4.695, 2.811], [5.514, 8.708, 8.957], [7.432, 0.64, 10.278], [8.189, 4.663, 0.731], [7.265, 1.181, 4.374], [6.066, 9.275, 6.577], [2.949, 5.436, 8.096], [5.353, 0.959, 3.018], [2.64, 7.893, 2.874], [1.009, 1.008, 3.825]], "N": [[0.272, 2.251, 3.428], [2.323, 8.968, 1.924], [2.469, 4.263, 7.369], [2.411, 8.068, 9.73], [1.885, 6.637, 2.768], [6.115, 8.874, 5.103], [1.629, 1.309, 7.52], [8.351, 0.519, 5.017], [0.585, 0.003, 4.649], [3.977, 1.2, 7.793], [0.036, 3.383, 8.748], [2.364, 0.999, 3.24], [3.721, 7.946, 3.898], [2.631, 2.618, 9.506], [6.433, 1.481, 9.585], [1.711, 4.16, 4.573], [6.536, 0.035, 7.125], [6.794, 0.88, 3.001], [5.28, 6.613, 5.477], [9.263, 10.509, 2.37], [6.222, 4.267, 3.474], [4.551, 2.163, 3.314], [0.527, 7.04, 0.339], [5.519, 8.372, 7.54], [7.307, 6.61, 4.006], [7.157, 9.956, 0.456], [4.652, 10.243, 2.911], [2.092, 5.522, 9.302], [8.182, 5.081, 2.153], [4.818, 3.211, 0.796], [8.843, 9.189, 7.152], [0.104, 4.61, 2.049], [9.122, 5.127, 10.224]], "O": [[4.001, 6.21, 7.842], [3.783, 4.798, 2.849], [7.332, 3.668, 0.39], [0.377, 9.926, 0.218], [8.731, 1.055, 10.414], [7.403, 8.604, 2.54], [9.742, 7.169, 8.495], [2.92, 2.079, 5.326], [5.013, 9.895, 9.315], [10.465, 2.922, 6.098], [8.432, 7.84, 0.132], [3.693, 10.177, 5.545], [5.765, 3.857, 8.743], [6.247, 7.943, 9.851], [9.751, 7.088, 2.563], [4.497, 3.874, 5.593], [6.469, 2.025, 5.119], [9.219, 1.204, 7.571], [9.453, 4.434, 4.168], [9.224, 8.65, 4.427], [8.345, 3.929, 8.25], [3.327, 0.814, 0.774], [6.686, 6.069, 7.827], [2.269, 3.229, 1.505], [6.937, 4.193, 6.188], [3.021, 6.003, 5.122], [0.236, 1.892, 0.875]], "Si": [[5.496, 0.613, 8.395], [6.923, 4.476, 7.762], [8.486, 7.716, 3.368], [7.592, 10.157, 2.104], [1.462, 8.713, 0.391], [9.606, 10.228, 4.138], [9.507, 6.795, 10.092], [5.995, 3.57, 5.049], [2.902, 3.842, 5.804], [2.974, 0.784, 6.443], [0.459, 6.301, 1.918], [9.932, 0.513, 0.885], [6.071, 3.058, 10.148], [5.354, 6.74, 7.177], [0.016, 2.093, 7.483], [3.126, 10.479, 2.136], [0.145, 3.44, 4.617], [4.601, 9.354, 4.371], [2.507, 5.35, 3.682], [4.91, 3.665, 2.504], [0.726, 2.99, 1.951], [8.255, 0.162, 6.723], [1.653, 3.909, 8.89], [3.273, 2.435, 0.502]]}}, "notes_on_the_results": {"known_limit": "Over the 6 cells of amorphous Si₅₅B₄₅ oxynitride with 55% N, 16 of the 115 B atoms have only two neighbours. The learned potential's fast quench often leaves such atoms, so boron's coordination here, and the properties that depend on it, needn't be a real glass's."}, "run_times": ["melt and quench on the learned potential PET-MAD-S 1.6 (with VASP's single points, to correct its pressure), 6 runs (98 to 105 atoms): 2,817 to 6,880 s each on 4 vCPUs (AMD EPYC, Intel Xeon).", "r²SCAN+rVV10 relaxation in VASP, 6 runs (98 to 105 atoms): 265 to 497 s each on 16 vCPUs (AMD EPYC).", "r²SCAN response to a field in VASP, 4 runs (98 to 103 atoms): 1,082 to 2,318 s each on 16 vCPUs (AMD EPYC).", "r²SCAN+rVV10 force constants in VASP, 4 runs (98 to 103 atoms): 363 to 1,189 s each on 16 vCPUs (AMD EPYC).", "r²SCAN+rVV10 elastic constants in VASP, 6 runs (98 to 105 atoms): 460 to 889 s each on 16 vCPUs (AMD EPYC, Intel Xeon).", "HSE06 levels in VASP, 4 runs (98 to 103 atoms): 104 to 277 s each on 16 vCPUs (AMD EPYC).", "r²SCAN optical spectrum in VASP, 4 runs (98 to 103 atoms): 416 to 762 s each on 16 vCPUs (AMD EPYC, Intel Xeon)."]}